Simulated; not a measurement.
{"formula": "NH4BAsO4F", "space_group": "Cc", "property": "infrared spectrum", "method": {"name": "r²SCAN+rVV10, from the harmonic vibrations at Γ and the Born charges, with the response to a field in r²SCAN", "program": "dft", "known_error": "In our tests of r²SCAN on 200 measured infrared and Raman lines of 41 crystals, half of the frequencies were within 1.6% and nine in ten within 7%, soft ones worst, but no intensity was compared with a measurement."}, "notes": ["By symmetry, the optical modes are 34A′ + 35A″, seen in both Raman and infrared spectra.", "Only a few kinds of bond are examined in naming a mode's motion, so it may also stretch others.", "The lines are at their harmonic, transverse frequencies. Stability away from Γ wasn't calculated. Intensities are areas, averaged over directions and for a mole of the formula as it's written. A relative one has the largest as 100. Brackets give the direction of the field that is absorbed. Only the main shares of the kinetic energy are given.", "Harmonic stretches of bonds to H lie several per cent above the real ones.", "The remaining notes are on the crystal's structure and ground state.", "The gap in r²SCAN+rVV10 is typically 20 to 30% too narrow, by our tests."], "caution": "Some of these results are doubtful; see the notes after them.", "values": {"infrared_active_lines": 69, "strongest_line_cm-1": 900, "its_intensity_km_per_mol": 1258, "total_intensity_km_per_mol": 8977, "highest_polar_longitudinal_frequency_cm-1": 3497, "lines": [{"frequency_cm-1": 53, "symmetry": "A″ (∥ b)", "relative_intensity": 0, "raman_active": true, "kinetic_energy": "As 45%, O 40%"}, {"frequency_cm-1": 53, "symmetry": "A′ (⊥ b)", "relative_intensity": 0, "raman_active": true, "kinetic_energy": "As 47%, O 38%"}, {"frequency_cm-1": 81, "symmetry": "A″ (∥ b)", "relative_intensity": 0, "raman_active": true, "kinetic_energy": "As 45%, O 36%"}, {"frequency_cm-1": 126, "symmetry": "A″ (∥ b)", "relative_intensity": 0, "raman_active": true, "kinetic_energy": "O 33%, N 31%, F 20%"}, {"frequency_cm-1": 128, "symmetry": "A′ (⊥ b)", "relative_intensity": 0, "raman_active": true, "kinetic_energy": "O 57%, N 21%"}, {"frequency_cm-1": 144, "symmetry": "A″ (∥ b)", "relative_intensity": 0, "raman_active": true, "kinetic_energy": "O 63%, F 29%", "motion": "turns BO₃F groups"}, {"frequency_cm-1": 145, "symmetry": "A′ (⊥ b)", "relative_intensity": 0, "raman_active": true, "kinetic_energy": "N 35%, O 34%, F 19%"}, {"frequency_cm-1": 161, "symmetry": "A′ (⊥ b)", "relative_intensity": 0, "raman_active": true, "kinetic_energy": "F 42%, N 26%, O 22%"}, {"frequency_cm-1": 169, "symmetry": "A″ (∥ b)", "relative_intensity": 0, "raman_active": true, "kinetic_energy": "N 62%, H 18%", "motion": "shifts NH₄ groups"}, {"frequency_cm-1": 187, "symmetry": "A″ (∥ b)", "relative_intensity": 2, "raman_active": true, "kinetic_energy": "N 32%, F 30%, O 24%"}, {"frequency_cm-1": 190, "symmetry": "A′ (⊥ b)", "relative_intensity": 6, "raman_active": true, "kinetic_energy": "N 45%, O 21%, H 17%", "motion": "shifts NH₄ groups"}, {"frequency_cm-1": 236, "symmetry": "A′ (⊥ b)", "relative_intensity": 11, "raman_active": true, "kinetic_energy": "N 51%, O 19%", "motion": "shifts NH₄ groups"}, {"frequency_cm-1": 248, "symmetry": "A″ (∥ b)", "relative_intensity": 2, "raman_active": true, "kinetic_energy": "O 43%, F 31%"}, {"frequency_cm-1": 258, "symmetry": "A′ (⊥ b)", "relative_intensity": 2, "raman_active": true, "kinetic_energy": "F 34%, O 22%, N 19%"}, {"frequency_cm-1": 259, "symmetry": "A″ (∥ b)", "relative_intensity": 0, "raman_active": true, "kinetic_energy": "N 43%, H 20%, O 19%"}, {"frequency_cm-1": 268, "symmetry": "A′ (⊥ b)", "relative_intensity": 6, "raman_active": true, "kinetic_energy": "O 78%"}, {"frequency_cm-1": 273, "symmetry": "A″ (∥ b)", "relative_intensity": 4, "raman_active": true, "kinetic_energy": "O 54%, N 18%"}, {"frequency_cm-1": 292, "symmetry": "A′ (⊥ b)", "relative_intensity": 6, "raman_active": true, "kinetic_energy": "O 59%"}, {"frequency_cm-1": 299, "symmetry": "A″ (∥ b)", "relative_intensity": 1, "raman_active": true, "kinetic_energy": "O 57%, N 21%"}, {"frequency_cm-1": 347, "symmetry": "A′ (⊥ b)", "relative_intensity": 4, "raman_active": true, "kinetic_energy": "O 28%, H 25%, As 24%"}, {"frequency_cm-1": 356, "symmetry": "A″ (∥ b)", "relative_intensity": 11, "raman_active": true, "kinetic_energy": "H 35%, O 29%, As 17%"}, {"frequency_cm-1": 387, "symmetry": "A′ (⊥ b)", "relative_intensity": 0, "raman_active": true, "kinetic_energy": "H 46%, O 41%"}, {"frequency_cm-1": 388, "symmetry": "A″ (∥ b)", "relative_intensity": 11, "raman_active": true, "kinetic_energy": "H 41%, O 38%, As 15%"}, {"frequency_cm-1": 400, "symmetry": "A′ (⊥ b)", "relative_intensity": 0, "raman_active": true, "kinetic_energy": "O 56%, H 24%"}, {"frequency_cm-1": 401, "symmetry": "A″ (∥ b)", "relative_intensity": 0, "raman_active": true, "kinetic_energy": "O 66%, H 22%", "motion": "bends BO₃F groups"}, {"frequency_cm-1": 407, "symmetry": "A″ (∥ b)", "relative_intensity": 0, "raman_active": true, "kinetic_energy": "H 77%", "motion": "turns NH₄ groups"}, {"frequency_cm-1": 408, "symmetry": "A′ (⊥ b)", "relative_intensity": 0, "raman_active": true, "kinetic_energy": "H 77%, O 17%", "motion": "turns NH₄ groups"}, {"frequency_cm-1": 425, "symmetry": "A″ (∥ b)", "relative_intensity": 7, "raman_active": true, "kinetic_energy": "O 30%, As 24%, H 20%"}, {"frequency_cm-1": 427, "symmetry": "A′ (⊥ b)", "relative_intensity": 9, "raman_active": true, "kinetic_energy": "O 29%, As 25%, F 20%"}, {"frequency_cm-1": 453, "symmetry": "A″ (∥ b)", "relative_intensity": 2, "raman_active": true, "kinetic_energy": "H 81%", "motion": "turns NH₄ groups"}, {"frequency_cm-1": 454, "symmetry": "A′ (⊥ b)", "relative_intensity": 0, "raman_active": true, "kinetic_energy": "H 83%", "motion": "turns NH₄ groups"}, {"frequency_cm-1": 502, "symmetry": "A′ (⊥ b)", "relative_intensity": 4, "raman_active": true, "kinetic_energy": "O 73%, As 17%"}, {"frequency_cm-1": 506, "symmetry": "A″ (∥ b)", "relative_intensity": 0, "raman_active": true, "kinetic_energy": "O 72%, As 16%"}, {"frequency_cm-1": 574, "symmetry": "A′ (⊥ b)", "relative_intensity": 1, "raman_active": true, "kinetic_energy": "O 87%", "motion": "bends BO₃F groups"}, {"frequency_cm-1": 574, "symmetry": "A″ (∥ b)", "relative_intensity": 0, "raman_active": true, "kinetic_energy": "O 86%", "motion": "bends BO₃F groups"}, {"frequency_cm-1": 589, "symmetry": "A′ (⊥ b)", "relative_intensity": 3, "raman_active": true, "kinetic_energy": "O 55%, F 34%", "motion": "bends BO₃F groups"}, {"frequency_cm-1": 590, "symmetry": "A″ (∥ b)", "relative_intensity": 0, "raman_active": true, "kinetic_energy": "O 56%, F 33%", "motion": "bends BO₃F groups"}, {"frequency_cm-1": 806, "symmetry": "A″ (∥ b)", "relative_intensity": 4, "raman_active": true, "kinetic_energy": "O 70%, B 16%", "motion": "bends BO₃F groups"}, {"frequency_cm-1": 806, "symmetry": "A′ (⊥ b)", "relative_intensity": 6, "raman_active": true, "kinetic_energy": "O 70%, B 16%", "motion": "bends BO₃F groups"}, {"frequency_cm-1": 829, "symmetry": "A′ (⊥ b)", "relative_intensity": 5, "raman_active": true, "kinetic_energy": "O 72%", "motion": "bends BO₃F groups"}, {"frequency_cm-1": 830, "symmetry": "A″ (∥ b)", "relative_intensity": 0, "raman_active": true, "kinetic_energy": "O 73%", "motion": "bends BO₃F groups"}, {"frequency_cm-1": 893, "symmetry": "A′ (⊥ b)", "relative_intensity": 29, "raman_active": true, "kinetic_energy": "O 70%, B 18%", "motion": "stretches As–O"}, {"frequency_cm-1": 900, "symmetry": "A″ (∥ b)", "relative_intensity": 100, "raman_active": true, "kinetic_energy": "B 67%, O 32%", "motion": "stretches B–O antisymmetrically"}, {"frequency_cm-1": 904, "symmetry": "A′ (⊥ b)", "relative_intensity": 8, "raman_active": true, "kinetic_energy": "B 57%, O 39%", "motion": "stretches B–O antisymmetrically"}, {"frequency_cm-1": 922, "symmetry": "A″ (∥ b)", "relative_intensity": 6, "raman_active": true, "kinetic_energy": "O 86%", "motion": "stretches As–O"}, {"frequency_cm-1": 928, "symmetry": "A″ (∥ b)", "relative_intensity": 0, "raman_active": true, "kinetic_energy": "B 57%, O 41%", "motion": "stretches B–O antisymmetrically"}, {"frequency_cm-1": 928, "symmetry": "A′ (⊥ b)", "relative_intensity": 80, "raman_active": true, "kinetic_energy": "B 57%, O 41%", "motion": "stretches B–O antisymmetrically"}, {"frequency_cm-1": 953, "symmetry": "A′ (⊥ b)", "relative_intensity": 21, "raman_active": true, "kinetic_energy": "O 76%", "motion": "stretches B–O"}, {"frequency_cm-1": 962, "symmetry": "A″ (∥ b)", "relative_intensity": 0, "raman_active": true, "kinetic_energy": "O 64%", "motion": "stretches As–O"}, {"frequency_cm-1": 1058, "symmetry": "A′ (⊥ b)", "relative_intensity": 47, "raman_active": true, "kinetic_energy": "B 71%, O 16%", "motion": "stretches B–F"}, {"frequency_cm-1": 1118, "symmetry": "A″ (∥ b)", "relative_intensity": 0, "raman_active": true, "kinetic_energy": "B 68%, O 18%", "motion": "stretches B–F"}, {"frequency_cm-1": 1441, "symmetry": "A′ (⊥ b)", "relative_intensity": 10, "raman_active": true, "kinetic_energy": "H 87%", "motion": "bends NH₄ groups"}, {"frequency_cm-1": 1442, "symmetry": "A″ (∥ b)", "relative_intensity": 2, "raman_active": true, "kinetic_energy": "H 87%", "motion": "bends NH₄ groups"}, {"frequency_cm-1": 1472, "symmetry": "A′ (⊥ b)", "relative_intensity": 2, "raman_active": true, "kinetic_energy": "H 87%", "motion": "bends NH₄ groups"}, {"frequency_cm-1": 1473, "symmetry": "A″ (∥ b)", "relative_intensity": 7, "raman_active": true, "kinetic_energy": "H 87%", "motion": "bends NH₄ groups"}, {"frequency_cm-1": 1527, "symmetry": "A′ (⊥ b)", "relative_intensity": 17, "raman_active": true, "kinetic_energy": "H 87%", "motion": "bends NH₄ groups"}, {"frequency_cm-1": 1540, "symmetry": "A″ (∥ b)", "relative_intensity": 0, "raman_active": true, "kinetic_energy": "H 88%", "motion": "bends NH₄ groups"}, {"frequency_cm-1": 1729, "symmetry": "A″ (∥ b)", "relative_intensity": 0, "raman_active": true, "kinetic_energy": "H 100%", "motion": "bends NH₄ groups"}, {"frequency_cm-1": 1730, "symmetry": "A′ (⊥ b)", "relative_intensity": 0, "raman_active": true, "kinetic_energy": "H 100%", "motion": "bends NH₄ groups"}, {"frequency_cm-1": 1744, "symmetry": "A′ (⊥ b)", "relative_intensity": 0, "raman_active": true, "kinetic_energy": "H 100%", "motion": "bends NH₄ groups"}, {"frequency_cm-1": 1744, "symmetry": "A″ (∥ b)", "relative_intensity": 0, "raman_active": true, "kinetic_energy": "H 100%", "motion": "bends NH₄ groups"}, {"frequency_cm-1": 3181, "symmetry": "A′ (⊥ b)", "relative_intensity": 22, "raman_active": true, "kinetic_energy": "H 91%", "motion": "stretches N–H antisymmetrically"}, {"frequency_cm-1": 3181, "symmetry": "A″ (∥ b)", "relative_intensity": 78, "raman_active": true, "kinetic_energy": "H 91%", "motion": "stretches N–H antisymmetrically"}, {"frequency_cm-1": 3192, "symmetry": "A′ (⊥ b)", "relative_intensity": 72, "raman_active": true, "kinetic_energy": "H 96%", "motion": "stretches N–H"}, {"frequency_cm-1": 3208, "symmetry": "A″ (∥ b)", "relative_intensity": 6, "raman_active": true, "kinetic_energy": "H 96%", "motion": "stretches N–H"}, {"frequency_cm-1": 3304, "symmetry": "A′ (⊥ b)", "relative_intensity": 35, "raman_active": true, "kinetic_energy": "H 94%", "motion": "stretches N–H"}, {"frequency_cm-1": 3306, "symmetry": "A″ (∥ b)", "relative_intensity": 12, "raman_active": true, "kinetic_energy": "H 94%", "motion": "stretches N–H"}, {"frequency_cm-1": 3482, "symmetry": "A′ (⊥ b)", "relative_intensity": 41, "raman_active": true, "kinetic_energy": "H 93%", "motion": "stretches N–H antisymmetrically"}, {"frequency_cm-1": 3497, "symmetry": "A″ (∥ b)", "relative_intensity": 0, "raman_active": true, "kinetic_energy": "H 92%", "motion": "stretches N–H antisymmetrically"}]}, "structure": {"cell": {"a": 4.404, "b": 8.079, "c": 12.468, "beta": 90.14}, "sites": [["N", "4a", 0, 0.1487, 0], ["H", "4a", 0.013, 0.2666, 0.032], ["H", "4a", 0.198, 0.0863, 0.0164], ["H", "4a", 0.3227, 0.4144, 0.5357], ["H", "4a", 0.4634, 0.3455, 0.4193], ["B", "4a", 0.3899, 0.3399, 0.8052], ["As", "4a", 0.397, 0.0174, 0.7223], ["O", "4a", 0.0164, 0.4695, 0.0975], ["O", "4a", 0.1179, 0.1286, 0.2226], ["O", "4a", 0.1658, 0.4736, 0.8169], ["O", "4a", 0.2236, 0.1896, 0.7729], ["F", "4a", 0.0249, 0.1777, 0.4064]], "relaxed_in": "r²SCAN+rVV10", "starting_structure": "a calculated one from the Materials Project"}, "ground_state": {"method": "r²SCAN+rVV10", "program": "dft", "energy_above_hull_meV_per_atom": 20, "magnetic_order": "none"}, "notes_on_the_results": {"notes": ["The second strongest line, at 928 cm⁻¹, is 80% as strong as the strongest, so a small error could make them change places.", "The Born charges, as means over directions and each element's atoms, are −0.67 for N, 0.50 for H, 2.55 for B, 3.39 for As, −1.57 for O and −1.00 for F. A line's dipole needn't follow from the mean Born charges, since their principal values run from 0.22 to 1.11 for H, from −2.70 to −0.87 for O and from −1.49 to −0.74 for F."]}, "run_times": {"this_property": ["r²SCAN+rVV10 finite-difference Γ-point phonons with their ground state (24 atoms, 50 k-points): 6.4 min on 16 vCPUs (Intel Xeon).", "r²SCAN DFPT permittivity and Born charges with their ground state (24 atoms, 50 k-points, further k-points of its own for the field's response): 19 s on 16 vCPUs (AMD EPYC).", "Together these used 1.8 vCPU-hours."]}}